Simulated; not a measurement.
{"formula": "Zr2Ni5Rh", "space_group": "Pbam", "property": "electric field gradients and quadrupole couplings", "method": {"name": "r²SCAN", "program": "our DFT code", "known_error": "In our tests on 74 crystals, none a known magnet or with a U, 83 quadrupole couplings lay typically 10% from the measured ones, but small ones can be far off, and in four salts with nearly degenerate d orbitals Fe's Mössbauer splittings were mostly 1.6 to 3 times too large."}, "notes": ["The gradients are for atoms at rest. Vzz is the tensor's principal value of largest size. A coupling is the size of eQVzz/h, for the isotope's tabulated quadrupole moment Q (Stone, IAEA, INDC(NDS)-0833, 2021). A site's number counts its element's sites in the structure's order.", "The gradients are those of the magnetic state, whose order, uneven filling of the orbitals or slight distortion can give a site a gradient or an asymmetry that the structure's symmetry forbids. Where it makes a site's atoms differ, the largest is given. An NQR line leaves out the hyperfine field of that order, which would split it."], "caution": "Some of these results are doubtful; see the notes after them.", "values": {"sites": {"Zr": {"Vzz_1e21_V_per_m2": 0.29, "asymmetry": 0.37, "isotope": "91Zr", "quadrupole_coupling_size_MHz": 1.22, "highest_NQR_line_MHz": 0.358}, "Ni1": {"Vzz_1e21_V_per_m2": -3.16, "asymmetry": 0.37, "Vzz_axis": "at 51° to its shortest bond (to Ni)", "isotope": "61Ni", "quadrupole_coupling_size_MHz": 12.4, "highest_NQR_line_MHz": 6.33}, "Ni2": {"Vzz_1e21_V_per_m2": -3.13, "asymmetry": 0.24, "Vzz_axis": "along c", "isotope": "61Ni", "quadrupole_coupling_size_MHz": 12.3, "highest_NQR_line_MHz": 6.2}, "Ni3": {"Vzz_1e21_V_per_m2": -2.79, "asymmetry": 0.03, "Vzz_axis": "at 46° to its shortest bond (to Ni)", "isotope": "61Ni", "quadrupole_coupling_size_MHz": 10.9, "highest_NQR_line_MHz": 5.46}, "Rh": {"Vzz_1e21_V_per_m2": -9.26, "asymmetry": 0.09}}}, "structure": {"cell": {"a": 5.323, "b": 10.63, "c": 3.742}, "sites": [["Zr", "4g", 0.2506, 0.3743, 0], ["Ni", "2b", 0, 0, 0.5], ["Ni", "4g", 0.2438, 0.1282, 0], ["Ni", "4h", 0.0026, 0.7525, 0.5], ["Rh", "2d", 0, 0.5, 0.5]], "relaxed_in": "r²SCAN", "starting_structure": "a guess, made by putting other elements into a known structure and scaling its cell"}, "ground_state": {"method": "r²SCAN", "program": "our DFT code", "energy_above_hull_meV_per_atom": 10, "magnetic_order": "ferromagnetic", "kind_of_order_is_decided_in_this_method": false}, "notes_on_the_results": {"notes": ["By Löwdin's projections, Ni1's d orbitals hold 8.86 electrons, and dxy + dx²−y² − (dxz + dyz)/2 − dz² is −0.01, with z along the axis of Vzz; Ni2's d orbitals hold 8.86 electrons, and dxy + dx²−y² − (dxz + dyz)/2 − dz² is −0.01, with z along the axis of Vzz; Ni3's d orbitals hold 8.86 electrons, and dxy + dx²−y² − (dxz + dyz)/2 − dz² is −0.01, with z along the axis of Vzz. These counts move charge from anions to cations, so they compare only between sites with like neighbours, and to about 0.03 electron. A positive imbalance makes Vzz more positive, but uneven p orbitals, which aren't counted, often outweigh it.", "The gradient at Ni1, Ni2 and Ni3 is less sure than the known error says. In our repeats of gradients over 0.3 × 10²¹ V/m² that passed our other checks, our DFT code's and VASP's sizes differed by over a quarter at 17 of 48 sites of Ni and 12 of 44 of Ir, against 4% of all others.", "At Zr and Rh, a coarser mesh of k-points may change the gradient by up to a quarter, or by 0.04 × 10²¹ V/m² where it is small.", "The remaining notes are on the crystal's structure and ground state.", "The magnetic order is undecided, since no order with opposed spins was tried. DFT often gives a metal weak moments that the real one lacks, so this one's may not be real."]}, "run_times": {"this_property": ["Our DFT code, r²SCAN single point with electric field gradients, 2 runs (16 atoms, spin-polarised): 1.7 min (420 k-points) and 3.7 min (900 k-points) on 16 vCPUs (Intel Xeon).", "Our DFT code, r²SCAN single point (16 atoms, 420 k-points, spin-polarised): 3.0 min on 16 vCPUs (Intel Xeon).", "Together these used 2.2 vCPU-hours."]}}